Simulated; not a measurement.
{"formula": "BaVF5", "space_group": "C2/c", "property": "Bader charges", "method": {"name": "r²SCAN+U (U = 1 eV on V), with Bader's analysis of the density", "program": "our DFT code", "known_error": "In our tests on over 100 crystals, our DFT code's and VASP's mean charges of an element differed by 0.01 e in the median, and by about 0.3 e at most, in perchlorates, where our DFT code's match a calculation with all the electrons."}, "notes": ["A Bader charge is not an oxidation state: in a salt it's usually smaller, and in an alloy it also counts how the atoms share the space.", "Our own script averages the atoms' charges, and gives any maximum of the density on a bond between two like atoms of a non-metal or metalloid to those atoms.", "The remaining notes are on the crystal's structure and ground state.", "In our tests on five chlorides and bromides, the gap in r²SCAN with a U was up to 1.5 eV too narrow. We have tested no fluoride, whose gap may be several eV too narrow.", "r²SCAN+U can choose the wrong magnetic order, or give one to a crystal that really has none."], "caution": "The crystal's structure or ground state is in some doubt; see the notes after the results.", "structure": {"cell": {"a": 9.72, "b": 7.038, "c": 8.095, "beta": 114.36}, "sites": [["Ba", "4e", 0, 0.449, 0.25], ["V", "4a", 0, 0, 0], ["F", "4e", 0, 0.06, 0.25], ["F", "8f", 0.0132, 0.2714, 0.9709], ["F", "8f", 0.2124, 0.0193, 0.6071]], "relaxed_in": "r²SCAN+U (U = 1 eV on V)", "starting_structure": "a calculated one from the Alexandria database"}, "values": {"mean_charges_e": {"Ba": 1.76, "V": 2.13, "F": -0.78}, "mean_basin_volumes_Å3": {"Ba": 25.2, "V": 8.0, "F": 16.8}}, "ground_state": {"method": "r²SCAN+U", "program": "our DFT code", "energy_above_hull_meV_per_atom": 62, "magnetic_order": "antiferromagnetic"}, "notes_on_the_results": {"notes": ["The basins leave out 7% of the cell, where the density is under 0.001 electrons per bohr³.", "The remaining notes are on the crystal's structure and ground state.", "The crystal lies 62 meV per atom above another structure of this formula, one built by analogy with a form of BaMnF₅, in space group P2_12_12_1."]}, "run_times": {"this_property": ["Our DFT code, r²SCAN+U single point with Bader charges (14 atoms, 144 k-points, spin-polarised): 44 s on 16 vCPUs (AMD EPYC)."]}}